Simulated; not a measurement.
{"formula": "Yb2RuH6", "space_group": "Fm-3m", "property": "electric field gradients and quadrupole couplings", "method": {"name": "r²SCAN", "program": "dft", "known_error": "In our tests on 74 crystals, 83 quadrupole couplings of various elements lay typically 10% from the measured ones, and within 25% four times in five, though small ones can be far off."}, "notes": ["The gradients are for atoms at rest. Vzz is the tensor's principal value of largest size. A coupling is the size of eQVzz/h, for the isotope's tabulated quadrupole moment Q (Stone, IAEA, INDC(NDS)-0833, 2021).", "Spin–orbit coupling is left out, which can move the gradients at and beside Yb. In our tests it moved some heavy elements' by next to nothing, and Bi's in Bi₂Se₃ by over half.", "Our tests had no ²H.", "The remaining notes are on the crystal's structure and ground state.", "r²SCAN binds trivalent Yb too weakly, by about 0.6 eV for each Yb atom beyond its usual error, and divalent YbCl₂ by 0.4, in our tests against measurement."], "caution": "The crystal's structure or ground state is in some doubt; see the notes after the results.", "values": {"sites": {"Yb": {"Vzz_1e21_V_per_m2": 0.0}, "Ru": {"Vzz_1e21_V_per_m2": 0.0}, "H": {"Vzz_1e21_V_per_m2": 0.77, "asymmetry": 0.0, "Vzz_axis": "along ⟨100⟩ (towards a neighbouring Ru)", "isotope": "2H", "quadrupole_coupling_size_MHz": 0.053, "highest_NQR_line_MHz": 0.04}}}, "structure": {"cell": {"a": 7.127}, "sites": [["Yb", "8c", 0.25, 0.25, 0.25], ["Ru", "4a", 0, 0, 0], ["H", "24e", 0.2407, 0, 0]], "relaxed_in": "r²SCAN", "starting_structure": "a calculated one from the Materials Project"}, "ground_state": {"method": "r²SCAN", "program": "dft", "energy_above_hull_meV_per_atom": 0, "magnetic_order": "none"}, "notes_on_the_results": {"notes": ["Among the atoms of H, Vzz lies along 3 different directions.", "The remaining notes are on the crystal's structure and ground state.", "r²SCAN puts ytterbium's filled 4f states too high, which often closes a gap. In that functional the crystal's electrons nearly fill whole bands, so the real one may well be a semiconductor.", "Spin–orbit coupling takes the ground state's density of states at the Fermi level from 0.32 to 1.13 per eV per atom. So large a change may come from a sharp peak, and is then unreliable."]}, "run_times": {"this_property": ["r²SCAN single point with electric field gradients, 2 runs (9 atoms): 12 s (13×13×13 k-mesh) and 24 s (16×16×16 k-mesh) on 4 vCPUs (AMD EPYC)."]}}